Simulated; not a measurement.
{"formula": "ScZrSe2", "space_group": "Imm2", "property": "optical response and colour of a metal", "method": {"name": "r²SCAN", "program": "dft", "known_error": "In our tests on 21 metals, its reflectance near 633 nm missed the measured one by 4 percentage points in the median, but by 19 to 28 in copper, TiN and AuAl₂, and in an earlier test by 38 in VN."}, "notes": ["The spectrum is that of independent particles, without local fields or spin–orbit coupling. The free electrons' damping isn't calculated, but taken as 0.1 eV. The transitions between bands are smeared by 0.1 eV, and their lifetimes, which would smooth peaks and dips, are left out.", "A reflectance is a flat surface's at normal incidence, and the colour is that of its mirror reflection in daylight. They and ε are means over polarisations. The film is free-standing and has that mean ε, and the sunlight is AM1.5G. The sphere is far smaller than the wavelength, and a value for a range is a mean over photon energy.", "These are the figures of the magnetic order that is given, and can change much with that order. The plasma energy and colour can be far off if the moments are false.", "The lowest plasmon is taken as the first energy at which ε₁ rises through zero with an ε₂ under 2, or under 5 if that zero is sharp. The strongest peak of energy loss can lie far higher. Over 8 eV ε₁ often grazes zero, so the plasmon can be many eV wide, and another zero could have counted. Its energy hasn't been tested against measurement.", "The remaining notes are on the crystal's structure and ground state.", "r²SCAN can give a metal moments that are too large, or that the real one lacks, and can choose the wrong order."], "caution": "The crystal's structure or ground state is in some doubt; see the notes after the results.", "values": {"unscreened_plasma_energy_of_free_electrons_eV": 2.09, "least_unscreened_plasma_energy_over_polarisations_eV": 1.4, "polarisation_of_plasmon_and_onset": "along a", "lowest_plasmon_eV": 19.3, "interband_onset_eV": null, "reflectance_percent": {"450 nm": 32, "550 nm": 39, "633 nm": 42, "650 nm": 42}, "permittivity_at_633_nm": {"ε1": 6.6, "ε2": 13}, "interband_ε2": {"0.5 eV": 19, "0.75 eV": 18, "1 eV": 13, "1.25 eV": 14, "1.5 eV": 14, "2 eV": 13, "3 eV": 8.3, "5 eV": 9.4}, "colour_CIELAB": {"L*": 69, "a*": 0, "b*": 9, "C*": 9}, "sunlight_absorbed_by_an_opaque_piece_percent": 59, "daylight_through_a_10_nm_film_percent": 38, "width_of_hyperbolic_range_eV": 0.01, "absorption_of_a_small_sphere_in_water_um2_per_um3": {"400 to 700 nm": 15, "700 to 1350 nm": 5.6}, "mean_interband_ε2_from_800_to_2500_nm": 16}, "structure": {"cell": {"a": 3.575, "b": 3.623, "c": 12.573}, "sites": [["Sc", "2a", 0, 0, 0], ["Zr", "2b", 0, 0.5, 0.258], ["Se", "2a", 0, 0, 0.4209], ["Se", "2b", 0, 0.5, 0.6688]], "relaxed_in": "r²SCAN", "starting_structure": "a calculated one from the Alexandria database"}, "ground_state": {"method": "r²SCAN", "program": "dft", "energy_above_hull_meV_per_atom": 80, "magnetic_order": "ferromagnetic", "kind_of_order_is_decided_in_this_method": false}, "notes_on_the_results": {"notes": ["The free electrons' plasma energy is 2.09 eV (2.6 along a, 2.1 along b and 1.4 along c). The plasmon is given for light polarised along a, where the crystal conducts best. That polarisation's ε₁ first rises through zero at 0.40 eV, but with an ε₂ of 20 that is too damped to count as a plasmon. The lowest zero that is sharp, or has little loss, is the plasmon at 19.30 eV.", "Up to 8 eV, the mean ε₂ of the transitions between bands has local peaks of 23 at 0.6 eV and 12 at 6.1 eV. For light polarised along a, the ε₂ of the transitions between bands is already over 1 at 0.3 eV, the lowest energy that is looked at, so no onset is given. A clear window, in which it stays under 1 just above the plasmon, is looked for only where the plasmon lies under 5 eV.", "At 633 nm, depending on the polarisation, it reflects 38% along a, 47% along b and 41% along c, a contrast of 9 points.", "The absorption of a small sphere of it in water has no strong, clear peak between 0.5 and 5 eV, but rises to 30 μm² per μm³ by 5 eV. The sphere's plasmon needs ε₁ near −3.5 and a small ε₂.", "From 6.16 eV to 6.42 eV, ε₁ is negative for one polarisation and positive for another, and that is the widest of several such stretches. But to count as hyperbolic it has to be larger in size than ε₂ in both, and no such range is 0.05 eV wide. Within that stretch it comes nearest at 6.28 eV, where ε is −1.1 + 11i along a, 0.06 + 12i along b and 1.1 + 12i along c.", "The remaining notes are on the crystal's structure and ground state.", "The magnetic order is undecided, since the lowest states are too close to rank with confidence."]}, "run_times": {"this_property": ["r²SCAN single point with independent-particle optics (4 atoms, 2,688 k-points, 672-point k-mesh for the optics, 62 bands, k·p interpolation between the k-points, spin-polarised): 44 s on 16 vCPUs (AMD EPYC)."]}}